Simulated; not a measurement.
{"material": "amorphous Hf₇₇Zr₁₄Ta₉ oxide", "family": "amorphous high-κ oxides", "design": {"base": "Hf", "second": "Ta", "second_percent": 9, "third": "Zr", "third_percent": 14, "fourth": null, "fourth_percent": 0, "nitrogen": 0}, "nominal_atomic_percent": {"Hf": 25.29, "O": 67.16, "Ta": 2.96, "Zr": 4.6}, "method": "The learned potential PET-MAD-S 1.6 cooled 6 melts of about 99 atoms (starting temperature 4100 to 4500 K) at 91 to 99 K/ps, with its pressure corrected to DFT's, to 45% of their starting temperature, and then to 300 K in a few ps. r²SCAN+rVV10 then relaxed each glass's atoms and volume at 0 K. Springs kept the hot anions from pairing. So fast a quench leaves more disorder than a real glass has, and the composition may really crystallise or unmix. VASP then calculated the cells in r²SCAN+rVV10 at one k-point, without spin. A cell counts as relaxed if no force is over 0.15 eV/Å. A learned potential proposes how the ions follow a strain or a field, and directions in which it slides are pinned. That can leave one cell's modulus a fifth too high. The moduli are Voigt's averages, an upper bound. Neighbours are counted within 1.32 times the cation's usual distance to its three nearest anions, and their means are over the cations. The mean bond length averages each kind of bond's median. The formation energy is from the elements' crystals and molecules, whose runs had their own cutoff and k-meshes, with no correction. The electrons' responses are plain r²SCAN's. The spectrum is of independent electrons on a finer mesh, with the empty bands raised by HSE06's shift. Tauc's line is fitted where α is 30,000 to 200,000 per cm, and no gap is given where it ends well below the cells' lowest transitions. The index is at 633 nm, from ε∞ in a finite field, with that spectrum's dispersion.", "check_against_measurements": {"summary": "Against measurements on dense films and bulk glasses of oxides and oxynitrides, this method's mean error, and its root-mean-square error in a change, were: density 1% low and 5% (45 cases); Young's modulus 18% low and 21% (29 cases); index 1% high and 3% (34 cases); dielectric constant κ 3% low and 37% (76 cases); Tauc gap 13% low and 23% (31 cases, and 1 with no value). Over amorphous materials of all sorts, they were 1% high and 2% for 50 bond lengths, and 1% high and 13% for 53 coordination numbers. No formation energy or thermal conductivity was compared.", "properties": {"density": {"bar": "met", "least_change_taken_as_resolved": "12%"}, "Young's modulus": {"bar": "missed, with an error in a change of 21% (23% among films), against a bar of 11% and 64% for predicting no change", "least_change_taken_as_resolved": "26%"}, "refractive index": {"bar": "missed, with an error in a change of 4.1% among films, against a bar of 3.5% and 19% for predicting no change", "least_change_taken_as_resolved": "7%"}, "dielectric constant κ": {"bar": "missed, with an error in a change of 37% (45% among films), against a bar of 15% and 90% for predicting no change", "least_change_taken_as_resolved": "57%"}, "Tauc gap": {"bar": "missed, with an error in a change of 23%, against a bar of 9% and 39% for predicting no change", "least_change_taken_as_resolved": "26%"}, "mean bond length": {"bar": "missed, with an error in a change of 2.7% among films, against a bar of 2% and 22% for predicting no change", "least_change_taken_as_resolved": "4%"}, "mean coordination number": {"bar": "missed, with an error in a change of 13% (15% among films), against a bar of 10% and 69% for predicting no change", "least_change_taken_as_resolved": "17%"}}}, "density_g_per_cm3": {"mean": 8.781, "standard_error": 0.085, "cells": 6}, "youngs_modulus_gpa": {"mean": 145.998, "standard_error": 2.463, "cells": 6}, "refractive_index": {"mean": 2.105, "standard_error": 0.012, "cells": 4}, "static_dielectric_constant": {"mean": 19.403, "standard_error": 0.592, "cells": 4}, "tauc_gap_ev": {"mean": 5.163, "standard_error": 0.097, "cells": 4}, "mean_coordination": {"mean": 6.4, "standard_error": 0.04, "cells": 6}, "mean_bond_length_angstrom": {"mean": 2.102, "standard_error": 0.002, "cells": 6}, "formation_energy_ev_per_atom": {"mean": -3.65, "standard_error": 0.013, "cells": 6}, "reuss_lower_bound_on_youngs_modulus_gpa": 112.84, "neighbours": {"Hf": {"O": {"number": 6.46, "median_distance_angstrom": 2.109}}, "O": {"Hf": {"number": 2.429, "median_distance_angstrom": 2.109}, "Ta": {"number": 0.266, "median_distance_angstrom": 1.984}, "Zr": {"number": 0.434, "median_distance_angstrom": 2.136}}, "Ta": {"O": {"number": 5.889, "median_distance_angstrom": 1.984}}, "Zr": {"O": {"number": 6.407, "median_distance_angstrom": 2.136}}}, "spectrum": {"note": "Near and below the gap it includes the defect states that so fast a quench leaves.", "photon_energy_ev": [4.2, 4.7, 5.2, 5.7, 6.2, 6.7, 7.2, 7.7, 8.2], "epsilon_2": [0.0, 0.0, 0.046, 0.394, 1.264, 2.619, 4.084, 4.993, 5.464]}, "notes_on_the_results": {"remarks": ["HSE06's highest filled and lowest empty levels at Γ, which may be a defect's, lie 5.24, 5.19, 5.10, 4.81 eV apart in the cells. It puts the six levels on each side of the gap 1.10 eV further apart, on average, than r²SCAN does.", "Tauc's line is fitted to the cells' mean r²SCAN spectrum of independent electrons, raised by that much, where α is 30,000 to 200,000 cm⁻¹. α first reaches 10,000 cm⁻¹ at 5.35 eV and 100,000 cm⁻¹ at 6.05 eV.", "The cells' own indices are 2.090, 2.099, 2.090, 2.140, and those cells' mean density is 8.716 g/cm³."]}, "run_times": ["melt and quench on the learned potential PET-MAD-S 1.6 (with VASP's single points, to correct its pressure), 6 runs (97 to 101 atoms): 5,090 to 8,801 s each on 4 vCPUs (AMD EPYC).", "r²SCAN+rVV10 relaxation in VASP, 6 runs (97 to 101 atoms): 425 to 2,297 s each on 16 vCPUs (AMD EPYC).", "r²SCAN response to a field in VASP, 4 runs (97 to 101 atoms): 1,380 to 2,194 s each on 16 vCPUs (AMD EPYC).", "r²SCAN+rVV10 force constants in VASP, 4 runs (97 to 101 atoms): 690 to 942 s each on 16 vCPUs (AMD EPYC, Intel Xeon).", "r²SCAN+rVV10 elastic constants in VASP, 6 runs (97 to 101 atoms): 767 to 1,684 s each on 16 vCPUs (AMD EPYC).", "HSE06 levels in VASP, 4 runs (97 to 101 atoms): 299 to 363 s each on 16 vCPUs (AMD EPYC, Intel Xeon).", "r²SCAN optical spectrum in VASP, 4 runs (97 to 101 atoms): 669 to 1,196 s each on 16 vCPUs (AMD EPYC)."]}